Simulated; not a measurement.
{"formula": "Ni4P3S5", "space_group": "R3", "property": "band gap", "method": {"name": "HSE06, without phonons or spin–orbit coupling", "program": "dft", "known_error": "In our tests HSE06 left no gap in two magnets that are measured to have one of about 1 eV or more."}, "notes": ["The calculation keeps the crystal's symmetry, so it could miss a gap that needs orbitals or charges to order, or atoms to pair.", "The remaining notes are on the crystal's structure and ground state.", "r²SCAN can give a metal moments that are too large, or that the real one lacks, and can choose the wrong order."], "caution": "Some of these results are doubtful; see the notes after them.", "structure": {"cell": {"a": 7.913, "c": 9.594}, "sites": [["Ni", "3a", 0, 0, 0], ["Ni", "9b", -0.0006, 0.4929, 0.0049], ["P", "9b", 0.0202, 0.2567, 0.875], ["S", "3a", 0, 0, 0.3964], ["S", "3a", 0, 0, 0.6127], ["S", "9b", 0.0944, 0.6871, 0.8013]], "relaxed_in": "r²SCAN", "starting_structure": "a calculated one, made by putting other elements into a structure from the Materials Project or the Crystallography Open Database and relaxing it with the learned potential PET-OMat"}, "values": {"band_gap_eV": 0.0, "sizes_of_the_largest_moments_within_atomic_spheres_μB": {"Ni": 1.26, "P": 0.11}}, "ground_state": {"method": "r²SCAN", "program": "dft", "energy_above_hull_meV_per_atom": 54, "band_gap_eV": 0.0, "magnetic_order": "ferrimagnetic", "kind_of_order_is_decided_in_this_method": false}, "notes_on_the_results": {"notes": ["It isn't counted as a half-metal in HSE06: the minority spin has a gap of 0.72 eV, but the Fermi level lies at or beyond its lower edge.", "HSE06's run for the gap ends with other moments than the ground state's: the moment on one Ni goes from 0.13 to 0.57 μB.", "The remaining notes are on the crystal's structure and ground state.", "The magnetic order is undecided, since most of the net moment is that of Ni spins, alone or in chains or layers, on which the other spins' couplings largely cancel, and no order was obtained that differs only in that these alternate.", "A non-collinear magnetic order, of which none was calculated, is likely to be lower.", "In its magnetic order, a distortion strains the crystal by up to 0.3%, which is averaged out in the structure that is given."]}, "run_times": {"this_property": ["HSE06 single point with band energies, 2 runs (12 atoms, 90 k-points, bands at 12 k-points, spin-polarised): 2.5 to 3.4 min each on 16 vCPUs.", "PBEsol+U single point, 2 runs (12 atoms, 16 k-points, spin-polarised): 9 to 10 s each on 4 vCPUs (AMD EPYC).", "PBEsol+U search for the lowest filling of the orbitals (12 atoms, 16 k-points, spin-polarised, light settings): 30 s on 4 vCPUs (AMD EPYC).", "Together these used 98 vCPU-minutes."]}}